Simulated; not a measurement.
{"formula": "YIrSi", "space_group": "P4/nmm", "property": "orbital make-up of the electronic states", "method": {"name": "r²SCAN, with Löwdin's projections of the states", "program": "our DFT code", "known_error": "In our tests on 61 crystals, our DFT code and VASP agreed within 0.05 eV on a centre and 1 point on a share nine times in ten, but another choice of orbitals often changes a share by 10 to 60% of itself, and typically moves a centre by 0.1 eV, or by 0.3 for an early metal's d and 0.7 for a metal's p."}, "notes": ["Our DFT code projects the states on free atoms' orbitals, made orthogonal by Löwdin's method, and our own script averages over energy, so counts and shares are approximate.", "A shell's centre is the mean energy of the middle 80% of its filled states, over all its element's atoms, and its marks are the means around their 10% and 90% points. Its count includes its share of the bonds, so a formally empty shell has one too.", "Energies are from the Fermi level, and states are counted down to −12 eV, or −17 for Y 4d and Si 3p. A shell may have gaps between its marks, so its centre is a mean and needn't be a level. Weight in a distant band can pull a mark far out, and the centre too.", "Densities of states are of both spins, and are converged to about 5%, except beside narrow peaks and in dips. Those at the Fermi level are averaged over about 0.1 eV, so beside a steep edge they take in its tail.", "The rest of the states lies in shells that aren't named, such as most elements' outer s, or in no orbital, as between the atoms. Most metals' empty p shells aren't projected on, so their neighbours' counts and shares take in part of that weight.", "The d shell of Y is wide enough to take in part of the neighbours' states, so its weight in the filled states and at the Fermi level can be too high.", "These states are calculated without spin–orbit coupling, which would split Ir 5d."], "caution": "The crystal's structure or ground state is in some doubt; see the notes after the results.", "structure": {"origin_choice": 2, "cell": {"a": 4.054, "c": 6.914}, "sites": [["Y", "2c", 0.25, 0.25, 0.3288], ["Ir", "2a", 0.75, 0.25, 0], ["Si", "2c", 0.25, 0.25, 0.801]], "relaxed_in": "r²SCAN", "starting_structure": "a calculated one from the Alexandria database"}, "values": {"filled_shells": {"Y 4d": {"electrons_per_atom": 2.2, "centre_eV": -2.3, "lower_mark_eV": -7.0, "upper_mark_eV": -0.3}, "Ir 5d": {"electrons_per_atom": 8.0, "centre_eV": -3.64, "lower_mark_eV": -6.3, "upper_mark_eV": -1.6}, "Si 3p": {"electrons_per_atom": 2.9, "centre_eV": -3.78, "lower_mark_eV": -6.2, "upper_mark_eV": -1.0}}, "states_at_the_fermi_level_per_eV_per_atom": 0.38, "mean_states_per_eV_per_atom_in_ranges_from_the_fermi_level": {"−1.5 to 0 eV": 0.53, "−0.3 to 0 eV": 0.42, "0 to 0.3 eV": 0.34, "0 to 1.5 eV": 0.46}, "shares_at_the_fermi_level_percent": {"Y 4d": 51, "Si 3p": 18, "Ir 5d": 14, "the rest": 16}, "states_at_the_fermi_level_per_eV_per_atom_of_its_element": {"Y 4d": 0.58, "Ir 5d": 0.16, "Si 3p": 0.21}}, "ground_state": {"method": "r²SCAN", "program": "our DFT code", "energy_above_hull_meV_per_atom": 68, "magnetic_order": "ferromagnetic", "kind_of_order_is_decided_in_this_method": false}, "notes_on_the_results": {"notes": ["Within 1.5 eV of the Fermi level the density of states, per eV and atom and averaged over about 0.1 eV, is highest (0.75) at −1.00 eV. It stays above half of that from −1.43 to +0.03 eV. Within 1.5 eV of the Fermi level it is lowest (0.28) at +1.35 eV.", "The remaining notes are on the crystal's structure and ground state.", "The crystal lies 68 meV per atom above another structure of this formula, one from the Materials Project in space group Pnma.", "The magnetic order is undecided, since a rougher run with opposed spins, which are slight within the atomic spheres, ended near or below parallel spins and wasn't followed up. DFT often gives a metal weak moments that the real one lacks, so this one's may not be real."]}, "run_times": {"this_property": ["Our DFT code, r²SCAN single point with density of states (6 atoms, 405 k-points, 2,560-point k-mesh for the density of states, spin-polarised): 15 s on 16 vCPUs (Intel Xeon)."]}}